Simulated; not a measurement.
{"material": "amorphous Hf₂La₂O₇ on Si", "family": "amorphous insulators on silicon, germanium and other cubic channels", "design": {"channel": "Si", "host": "Hf", "guest": "La", "share": 0.5, "nitrogen": 0}, "what": "one periodic stack of amorphous Hf₂La₂O₇ and Si(001), with two interfaces", "formula": "Hf20La20O86Si88", "method": "A stack is periodic, with two abrupt interfaces on Si(001), and has no native oxide, interlayer, hydrogen or fixed charge. The insulator has just enough extra anions to take the electrons of the faces' cut bonds. The insulator was melted and quenched between the faces by the learned potential PET-MAD, with every mass set to 25 u, under restraints that keep the channel whole, its back bonds free of anions, the anions apart and the film unpolarised. Then r²SCAN relaxed it for up to about eight steps at one k-point, with the channel's inner planes held, and lined up the two sides by the potentials at their atoms. The insulator's edges are medians over 6 cells of the glass alone, which PET-MAD quenched and r²SCAN relaxed. They are from PBE0 with 1/ε∞ of exact exchange, in one snapshot of PET-MAD's zero-point and 300 K vibrations. The channel's edges are HSE06's at r²SCAN's lattice, with the valence edge raised as spin–orbit coupling raises r²SCAN's. The code is our DFT code, but for the channel's lattice and spin–orbit shift and the glass's ε∞, which are VASP's.", "check_against_measurements": {"summary": "This method failed its check, against internal photoemission from one group on 12 channels and photoemission from seven groups on silicon. Between channels, a change in the insulator's conduction edge over the channel's valence edge was 0.68 eV off (root mean square), where 0.5 was allowed and predicting no change gives 0.70. A change of insulator was 0.69 eV off for electrons, against 0.64, and 0.87 for holes, against 0.92. Without silica, both were about twice as far off as predicting no change. Against internal photoemission, the conduction edges of insulators other than silica lay 0.5 eV too low on silicon, on average, and 0.5 eV too high on germanium. Barriers for holes were 0.7 eV too high on average, and Al₂O₃'s and HfO₂'s on silicon 0.9 to 2.3 eV too high. Nine of the alloy channels weren't compared, SiGe among them. The channel's gap, which the barrier for electrons subtracts, is unchecked, as are the density, the permittivity and the bonds.", "properties": {}}, "caveats": ["The potential feels no long-range field, and it sets where the ions near the interface end up, and so the interface's dipole. Melting eight pairs again in r²SCAN moved their mean barriers by up to 0.7 eV, and the standard errors leave that out.", "A stack has a gap if r²SCAN gives it over 0.3 eV at its one k-point. The others are averaged in, and the mean is unsound if they are the majority.", "By our own rule, a cell is partly crystallised if its cations' strongest Bragg peak is over half a perfect crystal's. Glassy ones have 0.15 to 0.4 of it, and some lie between.", "The hybrid's gaps of these glasses can miss those of real films by about 2 eV either way. Silica's is 9.9 eV against a measured 8.9 (Afanas'ev and Stesmans, 2000)."], "against_photoemission": "This very pair wasn't compared. In the check's Al₂Hf₂O₇ on Si, the insulator's conduction edge over the channel's valence edge is 0.76 eV below one group's measured value, and the barrier for holes is 1.77 eV above one group's measured value. In the check's AlLaO₃ on Si, the insulator's conduction edge over the channel's valence edge is within 0.1 eV of one group's measured value, and the barrier for holes is 0.36 eV above what follows from that group's gap of the insulator. In the check's HfO₂ on Si, the insulator's conduction edge over the channel's valence edge is 0.65 eV below the median of 3 series of measurements (whose values span 0.1 eV), and the barrier for holes is 1.12 eV above the median of 6 series of measurements (whose values span 0.6 eV). In the check's Hf₀.₇Si₀.₃O₂ on Si, the insulator's conduction edge over the channel's valence edge is 0.37 eV below the median of 2 series of measurements (whose values span 0.5 eV), and the barrier for holes is 1.20 eV above the median of 2 series of measurements (whose values span 0.6 eV). In the check's Hf₀.₉Si₀.₁O₂ on Si, the insulator's conduction edge over the channel's valence edge is 0.25 eV below one group's measured value, and the barrier for holes is 0.63 eV above one group's measured value. In the check's LaLuO₃ on Si, the insulator's conduction edge over the channel's valence edge is 0.12 eV below one group's measured value, and the barrier for holes is 0.21 eV above what follows from that group's gap of the insulator. In the check's LaScO₃ on Si, the insulator's conduction edge over the channel's valence edge is 0.18 eV below one group's measured value, and the barrier for holes is within 0.1 eV of what follows from that group's gap of the insulator. This design may miss by another amount.", "this_stack": {"electron_barrier_ev": 1.614, "hole_barrier_ev": 3.033, "r2scan_gap_at_one_k_point_ev": 1.229}, "mean_of_all_stacks": {"electron_barrier_ev": 1.692, "hole_barrier_ev": 2.958, "percent_with_a_gap": 90.0}, "partly_crystallised": false, "strongest_bragg_peak_of_the_cations": 0.322, "mean_atom_of_the_channel_faces": {"bonds_to_insulator_anions": 2.0, "bonds_to_insulator_cations": 0.0, "bonds_along_the_face": 0.0, "share_with_under_four_bonds": 0.0}, "largest_force_left_ev_angstrom": 0.102, "quench_ps": 13.8, "structure_from_learned_potential": {"lattice_angstrom": [[10.88, 0.0, 0.0], [0.0, 10.88, 0.0], [0.0, 0.0, 31.308]], "sites_fractional": [["Si", 0.9692, 0.9724, 0.4377], ["Si", 0.2729, 0.2578, 0.4418], ["Si", 0.0089, 0.5203, 0.4379], ["Si", 0.223, 0.7155, 0.4298], ["Si", 0.5242, 0.0203, 0.4365], ["Si", 0.7253, 0.2341, 0.4304], ["Si", 0.4873, 0.4565, 0.4338], ["Si", 0.7761, 0.7538, 0.4312], ["Si", 0.1223, 0.3668, 0.3986], ["Si", 0.374, 0.1204, 0.3936], ["Si", 0.1178, 0.8705, 0.3921], ["Si", 0.3756, 0.6094, 0.3917], ["Si", 0.618, 0.3631, 0.3851], ["Si", 0.8735, 0.1202, 0.3927], ["Si", 0.6244, 0.8691, 0.3927], ["Si", 0.8812, 0.6192, 0.3875], ["Si", 0.0004, 0.2482, 0.3504], ["Si", 0.2471, 0.9973, 0.3495], ["Si", 0.9997, 0.7498, 0.3457], ["Si", 0.2437, 0.49, 0.3493], ["Si", 0.4904, 0.2409, 0.3453], ["Si", 0.7483, 0.997, 0.3482], ["Si", 0.4967, 0.7455, 0.3489], ["Si", 0.7469, 0.4973, 0.3469], ["Si", 0.125, 0.125, 0.3041], ["Si", 0.375, 0.375, 0.3041], ["Si", 0.125, 0.625, 0.3041], ["Si", 0.375, 0.875, 0.3041], ["Si", 0.625, 0.125, 0.3041], ["Si", 0.875, 0.375, 0.3041], ["Si", 0.625, 0.625, 0.3041], ["Si", 0.875, 0.875, 0.3041], ["Si", 0.0, 0.0, 0.2606], ["Si", 0.25, 0.25, 0.2606], ["Si", 0.0, 0.5, 0.2606], ["Si", 0.25, 0.75, 0.2606], ["Si", 0.5, 0.0, 0.2606], ["Si", 0.75, 0.25, 0.2606], ["Si", 0.5, 0.5, 0.2606], ["Si", 0.75, 0.75, 0.2606], ["Si", 0.125, 0.375, 0.2172], ["Si", 0.375, 0.125, 0.2172], ["Si", 0.125, 0.875, 0.2172], ["Si", 0.375, 0.625, 0.2172], ["Si", 0.625, 0.375, 0.2172], ["Si", 0.875, 0.125, 0.2172], ["Si", 0.625, 0.875, 0.2172], ["Si", 0.875, 0.625, 0.2172], ["Si", 0.0, 0.25, 0.1738], ["Si", 0.25, 0.0, 0.1738], ["Si", 0.0, 0.75, 0.1738], ["Si", 0.25, 0.5, 0.1738], ["Si", 0.5, 0.25, 0.1738], ["Si", 0.75, 0.0, 0.1738], ["Si", 0.5, 0.75, 0.1738], ["Si", 0.75, 0.5, 0.1738], ["Si", 0.125, 0.125, 0.1303], ["Si", 0.375, 0.375, 0.1303], ["Si", 0.125, 0.625, 0.1303], ["Si", 0.375, 0.875, 0.1303], ["Si", 0.625, 0.125, 0.1303], ["Si", 0.875, 0.375, 0.1303], ["Si", 0.625, 0.625, 0.1303], ["Si", 0.875, 0.875, 0.1303], ["Si", 0.9974, 0.0066, 0.0855], ["Si", 0.246, 0.2528, 0.0851], ["Si", 0.0031, 0.5, 0.0863], ["Si", 0.2494, 0.7454, 0.0875], ["Si", 0.5003, 0.0008, 0.0866], ["Si", 0.7502, 0.2502, 0.084], ["Si", 0.5027, 0.4993, 0.0845], ["Si", 0.7442, 0.7491, 0.0874], ["Si", 0.1258, 0.382, 0.0385], ["Si", 0.3754, 0.1264, 0.0435], ["Si", 0.1188, 0.8673, 0.0468], ["Si", 0.3735, 0.626, 0.0415], ["Si", 0.6235, 0.371, 0.0382], ["Si", 0.8794, 0.1344, 0.037], ["Si", 0.616, 0.8677, 0.0422], ["Si", 0.8691, 0.6216, 0.0459], ["Si", 0.9754, 0.2973, 0.9904], ["Si", 0.2532, 0.9839, 0.0073], ["Si", 0.9719, 0.7655, 0.0041], ["Si", 0.2842, 0.4797, 0.9958], ["Si", 0.4826, 0.256, 0.9937], ["Si", 0.7681, 0.9723, 0.0042], ["Si", 0.4558, 0.777, 0.9955], ["Si", 0.7599, 0.496, 0.9978], ["O", 0.2908, 0.7759, 0.4702], ["O", 0.7218, 0.3744, 0.552], ["O", 0.7972, 0.1613, 0.7356], ["O", 0.0988, 0.7356, 0.794], ["O", 0.9849, 0.6222, 0.6297], ["La", 0.3155, 0.3468, 0.7425], ["O", 0.2794, 0.5016, 0.8653], ["Hf", 0.1623, 0.395, 0.9073], ["O", 0.8526, 0.8773, 0.7039], ["O", 0.011, 0.0901, 0.6553], ["O", 0.1176, 0.8666, 0.7008], ["O", 0.6108, 0.8701, 0.8864], ["Hf", 0.4819, 0.8969, 0.8322], ["La", 0.1012, 0.5183, 0.8111], ["O", 0.6661, 0.3483, 0.8371], ["O", 0.7677, 0.324, 0.4683], ["O", 0.9724, 0.6591, 0.7153], ["Hf", 0.4012, 0.6408, 0.7683], ["O", 0.1487, 0.0467, 0.8538], ["O", 0.6373, 0.9811, 0.7995], ["O", 0.1616, 0.7094, 0.88], ["O", 0.9322, 0.1856, 0.8074], ["La", 0.0473, 0.6573, 0.5576], ["O", 0.5218, 0.1892, 0.9477], ["O", 0.3591, 0.8905, 0.9852], ["O", 0.8427, 0.8276, 0.7864], ["O", 0.239, 0.1961, 0.4874], ["O", 0.3379, 0.8685, 0.8812], ["O", 0.1807, 0.0499, 0.9693], ["O", 0.0862, 0.9707, 0.7794], ["La", 0.4341, 0.1537, 0.6597], ["La", 0.1591, 0.9535, 0.6306], ["Hf", 0.6915, 0.8548, 0.7497], ["O", 0.3357, 0.9734, 0.6782], ["Hf", 0.9788, 0.6916, 0.8979], ["O", 0.6229, 0.0934, 0.5362], ["O", 0.8123, 0.1333, 0.5884], ["Hf", 0.9954, 0.8186, 0.7483], ["O", 0.7974, 0.6685, 0.8787], ["O", 0.0576, 0.3363, 0.6015], ["La", 0.1723, 0.6079, 0.6837], ["O", 0.5089, 0.2706, 0.7168], ["Hf", 0.6868, 0.7079, 0.5827], ["O", 0.7234, 0.592, 0.6361], ["La", 0.2762, 0.2724, 0.5636], ["O", 0.5737, 0.0565, 0.6163], ["Hf", 0.1375, 0.1772, 0.8047], ["O", 0.4844, 0.0716, 0.8633], ["O", 0.9409, 0.3392, 0.6874], ["La", 0.8757, 0.3199, 0.8684], ["Hf", 0.6176, 0.0618, 0.9091], ["O", 0.0886, 0.3284, 0.7642], ["La", 0.446, 0.3623, 0.857], ["O", 0.344, 0.0535, 0.5609], ["La", 0.8615, 0.4224, 0.6118], ["O", 0.8591, 0.3928, 0.9787], ["O", 0.6573, 0.8483, 0.5376], ["La", 0.5121, 0.7342, 0.4855], ["O", 0.0109, 0.5118, 0.8863], ["O", 0.5383, 0.6172, 0.5539], ["O", 0.7611, 0.1277, 0.8808], ["O", 0.568, 0.502, 0.4745], ["Hf", 0.3767, 0.6784, 0.5806], ["O", 0.117, 0.6225, 0.4499], ["O", 0.0099, 0.0175, 0.4849], ["O", 0.303, 0.2839, 0.9056], ["La", 0.2309, 0.9612, 0.5059], ["Hf", 0.1757, 0.8607, 0.8368], ["O", 0.8962, 0.4441, 0.8043], ["Hf", 0.093, 0.2628, 0.6572], ["O", 0.5297, 0.8024, 0.6077], ["O", 0.56, 0.7565, 0.7846], ["O", 0.8723, 0.8711, 0.9903], ["O", 0.8629, 0.8668, 0.4504], ["O", 0.9942, 0.855, 0.8662], ["Hf", 0.5109, 0.9644, 0.5634], ["O", 0.3091, 0.257, 0.8108], ["O", 0.4485, 0.5842, 0.7043], ["La", 0.4778, 0.7998, 0.6787], ["O", 0.4859, 0.4805, 0.7876], ["Hf", 0.3392, 0.6681, 0.8907], ["O", 0.8168, 0.6008, 0.5517], ["O", 0.6919, 0.2995, 0.6401], ["O", 0.5281, 0.5949, 0.8769], ["O", 0.2415, 0.5729, 0.56], ["O", 0.7041, 0.5803, 0.9592], ["La", 0.8654, 0.9893, 0.8349], ["Hf", 0.8451, 0.7125, 0.6685], ["La", 0.6976, 0.5397, 0.8062], ["O", 0.7271, 0.6719, 0.471], ["O", 0.3553, 0.7155, 0.8269], ["O", 0.9352, 0.5029, 0.4828], ["O", 0.3831, 0.8203, 0.5428], ["Hf", 0.7503, 0.4866, 0.5009], ["O", 0.2166, 0.3927, 0.6768], ["Hf", 0.9017, 0.313, 0.752], ["O", 0.6956, 0.695, 0.712], ["La", 0.8195, 0.0001, 0.5369], ["O", 0.3779, 0.3654, 0.4517], ["O", 0.039, 0.2888, 0.9429], ["La", 0.6148, 0.4611, 0.6911], ["La", 0.7955, 0.0687, 0.6651], ["O", 0.7293, 0.3988, 0.7481], ["O", 0.293, 0.7276, 0.6351], ["O", 0.2315, 0.1405, 0.7381], ["La", 0.2887, 0.0753, 0.909], ["O", 0.1002, 0.8578, 0.5611], ["O", 0.2359, 0.1677, 0.6273], ["La", 0.6235, 0.1922, 0.7735], ["O", 0.3859, 0.3709, 0.985], ["O", 0.3299, 0.9473, 0.7981], ["Hf", 0.6398, 0.229, 0.5815], ["O", 0.6098, 0.9686, 0.7082], ["O", 0.0955, 0.3094, 0.8532], ["Hf", 0.2485, 0.9561, 0.7377], ["O", 0.4723, 0.7189, 0.9468], ["O", 0.6993, 0.9998, 0.96], ["O", 0.8067, 0.8232, 0.6158], ["O", 0.632, 0.1227, 0.4464], ["O", 0.0091, 0.7043, 0.9588], ["O", 0.2452, 0.532, 0.9482], ["O", 0.242, 0.5486, 0.7556], ["Hf", 0.6406, 0.6911, 0.9121], ["O", 0.4693, 0.9599, 0.4798], ["O", 0.3337, 0.7839, 0.7332], ["O", 0.4614, 0.2822, 0.5928]]}, "structure_after_r2scan": {"lattice_angstrom": [[10.88, 0.0, 0.0], [0.0, 10.88, 0.0], [0.0, 0.0, 31.308]], "sites_fractional": [["Si", 0.9755, 0.9757, 0.4373], ["Si", 0.2775, 0.2669, 0.442], ["Si", 0.0166, 0.5272, 0.4365], ["Si", 0.2275, 0.7231, 0.4296], ["Si", 0.5279, 0.0275, 0.4383], ["Si", 0.7275, 0.24, 0.4299], ["Si", 0.4908, 0.464, 0.4336], ["Si", 0.7821, 0.7603, 0.4317], ["Si", 0.1259, 0.3708, 0.3984], ["Si", 0.3758, 0.1238, 0.3948], ["Si", 0.1201, 0.8734, 0.3913], ["Si", 0.378, 0.6146, 0.3916], ["Si", 0.6197, 0.3679, 0.3849], ["Si", 0.8766, 0.1236, 0.3936], ["Si", 0.627, 0.8742, 0.3941], ["Si", 0.8839, 0.6241, 0.3875], ["Si", 0.0025, 0.2502, 0.3502], ["Si", 0.2498, 0.0003, 0.3494], ["Si", 0.0018, 0.7523, 0.3451], ["Si", 0.2465, 0.4929, 0.3491], ["Si", 0.4923, 0.2431, 0.3456], ["Si", 0.751, 0.0001, 0.3486], ["Si", 0.5, 0.7491, 0.3492], ["Si", 0.7495, 0.5004, 0.3468], ["Si", 0.125, 0.125, 0.3041], ["Si", 0.375, 0.375, 0.3041], ["Si", 0.125, 0.625, 0.3041], ["Si", 0.375, 0.875, 0.3041], ["Si", 0.625, 0.125, 0.3041], ["Si", 0.875, 0.375, 0.3041], ["Si", 0.625, 0.625, 0.3041], ["Si", 0.875, 0.875, 0.3041], ["Si", 0.0, 0.0, 0.2606], ["Si", 0.25, 0.25, 0.2606], ["Si", 0.0, 0.5, 0.2606], ["Si", 0.25, 0.75, 0.2606], ["Si", 0.5, 0.0, 0.2606], ["Si", 0.75, 0.25, 0.2606], ["Si", 0.5, 0.5, 0.2606], ["Si", 0.75, 0.75, 0.2606], ["Si", 0.125, 0.375, 0.2172], ["Si", 0.375, 0.125, 0.2172], ["Si", 0.125, 0.875, 0.2172], ["Si", 0.375, 0.625, 0.2172], ["Si", 0.625, 0.375, 0.2172], ["Si", 0.875, 0.125, 0.2172], ["Si", 0.625, 0.875, 0.2172], ["Si", 0.875, 0.625, 0.2172], ["Si", 0.0, 0.25, 0.1738], ["Si", 0.25, 0.0, 0.1738], ["Si", 0.0, 0.75, 0.1738], ["Si", 0.25, 0.5, 0.1738], ["Si", 0.5, 0.25, 0.1738], ["Si", 0.75, 0.0, 0.1738], ["Si", 0.5, 0.75, 0.1738], ["Si", 0.75, 0.5, 0.1738], ["Si", 0.125, 0.125, 0.1303], ["Si", 0.375, 0.375, 0.1303], ["Si", 0.125, 0.625, 0.1303], ["Si", 0.375, 0.875, 0.1303], ["Si", 0.625, 0.125, 0.1303], ["Si", 0.875, 0.375, 0.1303], ["Si", 0.625, 0.625, 0.1303], ["Si", 0.875, 0.875, 0.1303], ["Si", 0.996, 0.0095, 0.086], ["Si", 0.2474, 0.2505, 0.0861], ["Si", 0.0018, 0.5008, 0.0871], ["Si", 0.2498, 0.7474, 0.088], ["Si", 0.5001, 0.0009, 0.0869], ["Si", 0.7519, 0.2518, 0.0839], ["Si", 0.504, 0.5006, 0.0853], ["Si", 0.7453, 0.7491, 0.0871], ["Si", 0.1259, 0.3803, 0.0416], ["Si", 0.378, 0.1283, 0.0437], ["Si", 0.1213, 0.8737, 0.0482], ["Si", 0.3781, 0.6306, 0.043], ["Si", 0.6283, 0.3778, 0.039], ["Si", 0.8821, 0.1388, 0.0362], ["Si", 0.6177, 0.8707, 0.0425], ["Si", 0.8749, 0.626, 0.0453], ["Si", 0.9816, 0.3053, 0.99], ["Si", 0.2545, 0.9873, 0.0075], ["Si", 0.9779, 0.7744, 0.0051], ["Si", 0.2822, 0.4803, 0.0024], ["Si", 0.4867, 0.2635, 0.9963], ["Si", 0.7686, 0.9772, 0.005], ["Si", 0.4597, 0.7812, 0.9958], ["Si", 0.7642, 0.503, 0.9977], ["O", 0.2952, 0.7891, 0.4692], ["O", 0.7418, 0.3853, 0.5508], ["O", 0.8196, 0.1937, 0.7394], ["O", 0.1132, 0.7663, 0.7923], ["O", 0.0073, 0.661, 0.6306], ["La", 0.3285, 0.3827, 0.7404], ["O", 0.3012, 0.5288, 0.872], ["Hf", 0.1746, 0.4195, 0.9101], ["O", 0.8706, 0.9162, 0.7013], ["O", 0.0437, 0.1285, 0.6526], ["O", 0.1346, 0.8996, 0.6999], ["O", 0.6182, 0.8927, 0.8851], ["Hf", 0.5003, 0.931, 0.8301], ["La", 0.124, 0.5503, 0.813], ["O", 0.6789, 0.377, 0.8359], ["O", 0.7696, 0.3329, 0.4672], ["O", 0.9819, 0.6945, 0.7144], ["Hf", 0.4245, 0.6811, 0.7636], ["O", 0.1683, 0.0821, 0.853], ["O", 0.6513, 0.0213, 0.7992], ["O", 0.1794, 0.7328, 0.8761], ["O", 0.9554, 0.2206, 0.8079], ["La", 0.0686, 0.6748, 0.5623], ["O", 0.529, 0.2012, 0.9499], ["O", 0.3594, 0.8914, 0.9867], ["O", 0.8568, 0.8681, 0.7846], ["O", 0.2453, 0.2122, 0.4893], ["O", 0.3471, 0.8979, 0.8788], ["O", 0.1835, 0.0516, 0.9686], ["O", 0.0992, 0.9993, 0.7797], ["La", 0.4615, 0.1958, 0.6519], ["La", 0.1893, 0.9909, 0.6255], ["Hf", 0.7082, 0.9001, 0.7472], ["O", 0.3504, 0.0243, 0.6786], ["Hf", 0.9994, 0.7204, 0.8981], ["O", 0.6487, 0.0954, 0.5346], ["O", 0.8341, 0.1478, 0.5884], ["Hf", 0.0093, 0.8533, 0.7468], ["O", 0.8164, 0.6986, 0.8816], ["O", 0.0679, 0.3847, 0.5979], ["La", 0.1937, 0.6564, 0.6847], ["O", 0.5207, 0.3102, 0.7131], ["Hf", 0.704, 0.7189, 0.5797], ["O", 0.7458, 0.6169, 0.637], ["La", 0.2927, 0.3321, 0.5578], ["O", 0.5815, 0.0654, 0.6129], ["Hf", 0.1564, 0.215, 0.8056], ["O", 0.4976, 0.102, 0.8645], ["O", 0.9518, 0.3541, 0.6849], ["La", 0.8927, 0.351, 0.8683], ["Hf", 0.6322, 0.081, 0.9093], ["O", 0.1059, 0.3697, 0.7644], ["La", 0.4615, 0.3815, 0.8612], ["O", 0.3502, 0.0424, 0.5657], ["La", 0.8644, 0.4447, 0.6108], ["O", 0.8633, 0.3986, 0.979], ["O", 0.6711, 0.852, 0.535], ["La", 0.5182, 0.7373, 0.4844], ["O", 0.0272, 0.5394, 0.8883], ["O", 0.558, 0.6209, 0.5553], ["O", 0.7784, 0.1518, 0.8837], ["O", 0.5717, 0.5116, 0.4741], ["Hf", 0.3996, 0.6894, 0.5832], ["O", 0.125, 0.6272, 0.4505], ["O", 0.0221, 0.0212, 0.4839], ["O", 0.3138, 0.3041, 0.9071], ["La", 0.2407, 0.9755, 0.506], ["Hf", 0.1873, 0.8944, 0.8352], ["O", 0.9141, 0.4791, 0.8054], ["Hf", 0.1129, 0.306, 0.6516], ["O", 0.5472, 0.8112, 0.606], ["O", 0.5778, 0.8002, 0.7815], ["O", 0.8714, 0.8736, 0.9919], ["O", 0.8698, 0.8713, 0.4514], ["O", 0.0128, 0.8876, 0.8667], ["Hf", 0.525, 0.9731, 0.5593], ["O", 0.3297, 0.3065, 0.8113], ["O", 0.4574, 0.6292, 0.6967], ["La", 0.497, 0.8543, 0.6749], ["O", 0.5214, 0.5243, 0.775], ["Hf", 0.3623, 0.7015, 0.8861], ["O", 0.8372, 0.6103, 0.552], ["O", 0.6977, 0.3075, 0.6378], ["O", 0.5538, 0.6191, 0.8749], ["O", 0.2713, 0.5677, 0.5647], ["O", 0.7095, 0.5876, 0.9587], ["La", 0.8872, 0.0257, 0.8339], ["Hf", 0.8613, 0.7504, 0.666], ["La", 0.7139, 0.571, 0.8066], ["O", 0.7353, 0.6769, 0.4716], ["O", 0.3851, 0.7399, 0.8247], ["O", 0.9429, 0.5044, 0.481], ["O", 0.3961, 0.8167, 0.541], ["Hf", 0.762, 0.4946, 0.4989], ["O", 0.2233, 0.4365, 0.6771], ["Hf", 0.9214, 0.3488, 0.7516], ["O", 0.7013, 0.7472, 0.7069], ["La", 0.8498, 0.9921, 0.5426], ["O", 0.381, 0.3754, 0.4531], ["O", 0.0477, 0.3049, 0.9425], ["La", 0.6235, 0.5043, 0.6932], ["La", 0.8299, 0.1216, 0.6662], ["O", 0.7536, 0.4361, 0.7457], ["O", 0.3006, 0.7703, 0.6307], ["O", 0.244, 0.1755, 0.745], ["La", 0.3012, 0.0963, 0.9118], ["O", 0.1013, 0.8833, 0.5608], ["O", 0.2595, 0.2234, 0.6218], ["La", 0.6361, 0.2277, 0.7696], ["O", 0.3863, 0.3756, 0.989], ["O", 0.345, 0.974, 0.7967], ["Hf", 0.6628, 0.2354, 0.5763], ["O", 0.6271, 0.0216, 0.7085], ["O", 0.1125, 0.3447, 0.853], ["Hf", 0.2621, 0.9927, 0.7365], ["O", 0.4818, 0.7328, 0.9459], ["O", 0.7013, 0.0047, 0.9602], ["O", 0.8262, 0.8446, 0.6092], ["O", 0.6312, 0.1337, 0.447], ["O", 0.0263, 0.728, 0.9589], ["O", 0.2293, 0.5341, 0.9577], ["O", 0.2659, 0.5859, 0.7563], ["Hf", 0.6576, 0.7132, 0.9131], ["O", 0.4769, 0.9733, 0.4837], ["O", 0.3523, 0.8237, 0.7295], ["O", 0.484, 0.298, 0.5818]]}, "definitions": "The barrier for holes is the channel's valence edge less the insulator's, and that for electrons is the insulator's conduction edge less the channel's. By our own rule, the glass's valence edge passes over one filled level for every 20 anions, which in oxides usually puts it 0.2 to 0.7 eV under the highest, and with nitrogen can put it further. Its conduction edge passes over up to as many empty levels that are spread over fewer than ten atoms.", "run_times": ["r²SCAN and HSE06 on the channel's crystal in our DFT code (8 atoms): 26 s on 16 vCPUs (Intel Xeon).", "melt, quench and vibrations of the glass with PET-MAD, 6 runs (99 atoms): 818 to 2,254 s each on 4 vCPUs (AMD EPYC, Intel Xeon).", "r²SCAN relaxation of the glass in our DFT code, 6 runs (99 atoms): 129 to 934 s each on 16 vCPUs (AMD EPYC, Intel Xeon).", "levels of the glass in our DFT code, once with HSE06 and twice with dielectric-dependent PBE0, 6 runs (99 atoms): 466 to 1,230 s each on 16 vCPUs (AMD EPYC, Intel Xeon).", "melt and quench of the insulator on the channel with PET-MAD, 10 runs (214 atoms): 467 to 1,202 s each on 16 vCPUs (AMD EPYC, Intel Xeon).", "r²SCAN relaxation of the stack in our DFT code, 10 runs (214 atoms): 199 to 460 s each on 16 vCPUs (AMD EPYC, Intel Xeon)."]}